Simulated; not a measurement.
{"formula": "BaMo2O2(P2O7)2", "space_group": "P2_1/c", "property": "orbital make-up of the electronic states", "method": {"name": "r²SCAN+U (U = 2.7 eV on Mo), with Löwdin's projections of the states", "program": "our DFT code", "known_error": "In our tests on eleven compounds of Cr to Ni, VASP's U, which acts on other orbitals than our DFT code's, gave the d states 1 to 9 points more of the valence edge, in one made the lowest empty state another band's, and moved the d states' centre up by up to 0.4 eV and the anion's p down by up to 0.6 in the five where those were compared, while another choice of orbitals often changes a share by 10 to 60% of itself."}, "notes": ["Our DFT code projects the states on free atoms' orbitals, made orthogonal by Löwdin's method, and our own script averages over energy, so counts and shares are approximate.", "A shell's centre is the mean energy of the middle 80% of its filled states, over all its element's atoms, and its marks are the means around their 10% and 90% points. Its count includes its share of the bonds, so a formally empty shell has one too.", "What a shell has below the lowest energy that is counted, as in the 2s bands of N, O and F, is left out, so its count can be short.", "Energies are from the valence-band top, and states are counted down to −12 eV, or −17 for Ba 5p. A shell may have gaps between its marks, so its centre is a mean and needn't be a level. Weight in a distant band can pull a mark far out, and the centre too.", "The U lowers the filled states of the shell that it acts on and raises the empty ones, so these figures depend on its size.", "The shares of the highest filled and the lowest empty state are means over any states that are degenerate with them. Those within 0.3 eV can differ, since a flatter band nearby can outweigh that state.", "The rest of the states lies in shells that aren't named, such as most elements' outer s, or in no orbital, as between the atoms. Most metals' empty p shells aren't projected on, so their neighbours' counts and shares take in part of that weight.", "The empty d shell of Ba is projected on for the shares, and not for the counts.", "The d shell of Ba is wide enough to take in part of the neighbours' states, so its weight in the filled states can be too high.", "These states are calculated without spin–orbit coupling, which would split Ba 5p.", "The remaining notes are on the crystal's structure and ground state.", "The gap in r²SCAN+U may be too narrow, but a U on Mo or W can also open a gap in a crystal that is really a metal.", "r²SCAN+U can choose the wrong magnetic order, or give one to a crystal that really has none.", "A U can give moments to a compound with one d electron that really has none, as it does the metal SrVO₃, and VO₂, whose ions really pair."], "caution": "The crystal's structure or ground state is in some doubt; see the notes after the results.", "structure": {"cell": {"a": 8.039, "b": 7.931, "c": 12.33, "beta": 128.98}, "sites": [["Ba", "2a", 0, 0, 0], ["Mo", "4e", 0.3845, 0.2226, 0.8386], ["P", "4e", 0.0355, 0.6022, 0.2108], ["P", "4e", 0.3455, 0.091, 0.567], ["O", "4e", 0.0889, 0.1437, 0.2361], ["O", "4e", 0.1114, 0.7484, 0.178], ["O", "4e", 0.139, -0.001, 0.4356], ["O", "4e", 0.2052, 0.0279, 0.8113], ["O", "4e", 0.2782, 0.1939, 0.6391], ["O", "4e", 0.3806, 0.6235, 0.5803], ["O", "4e", 0.4245, 0.2118, 0.5124], ["O", "4e", 0.4954, 0.0445, 0.3366]], "relaxed_in": "r²SCAN+U (U = 2.7 eV on Mo)", "starting_structure": "a calculated one from the Materials Project"}, "values": {"filled_shells": {"Ba 5p": {"electrons_per_atom": 5.9, "centre_eV": -10.52, "lower_mark_eV": -10.7, "upper_mark_eV": -8.8}, "Mo 4d": {"electrons_per_atom": 3.5, "centre_eV": -4.44, "lower_mark_eV": -7.5, "upper_mark_eV": -0.5}, "P 3p": {"electrons_per_atom": 1.1, "centre_eV": -6.02, "lower_mark_eV": -9.0, "upper_mark_eV": -2.7}, "O 2p": {"electrons_per_atom": 5.0, "centre_eV": -3.66, "lower_mark_eV": -7.5, "upper_mark_eV": -1.3}}, "shares_within_0.3_eV_of_the_valence_band_top_percent": {"O 2p": 49, "Mo 4d": 46, "P 3p": 1, "the rest": 3}, "shares_within_0.3_eV_of_the_conduction_band_bottom_percent": {"Mo 4d": 60, "O 2p": 33, "Ba 5d": 1, "P 3p": 1, "the rest": 5}, "shares_of_the_highest_filled_state_percent": {"O 2p": 50, "Mo 4d": 45, "P 3p": 1, "the rest": 3}, "shares_of_the_lowest_empty_state_percent": {"Mo 4d": 60, "O 2p": 32, "Ba 5d": 2, "P 3p": 1, "the rest": 5}}, "ground_state": {"method": "r²SCAN+U", "program": "our DFT code", "energy_above_hull_meV_per_atom": 0, "magnetic_order": "antiferromagnetic"}, "notes_on_the_results": {"notes": ["The highest energy at which Ba 5p holds most of the states is −10.43 eV, with no empty range between that and the next filled states.", "The remaining notes are on the crystal's structure and ground state.", "Another structure of this formula, a measured one (COD 1001448) in space group P2_1/c too but with its atoms arranged differently, lies 6 meV per atom above the crystal.", "The electrons with a U may settle in several states, and this is the lowest that a search found in this cell."]}, "run_times": {"this_property": ["Our DFT code, r²SCAN+U single point with density of states, 2 runs (46 atoms, 36 k-points, 294-point k-mesh for the density of states, spin-polarised): 12 to 13 min each on 16 vCPUs (AMD EPYC).", "Of these, the runs added for the analysis of the shells (methods run: r²SCAN+U) used 3.4 vCPU-hours.", "Of these, the runs added for the analysis of the band edges (methods run: r²SCAN+U) used 3.3 vCPU-hours.", "A calculation may also rest on runs that weren't added for it."]}}